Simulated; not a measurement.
{"formula": "TiRhSi", "space_group": "Pnma", "property": "pair of antisites", "of": {"defect": "Rh and Ti on each other's sites", "charge": 0}, "method": {"name": "r²SCAN supercell, relaxed in a fixed cell", "program": "dft", "known_error": "It wasn't checked against measurement; in our tests larger cells changed it by up to 0.52 eV, and may change it by more where the two atoms aren't neighbours or leave their sites."}, "notes": ["Two nearby atoms of unlike elements, from among Rh, Si and Ti, were exchanged in a supercell of 48 atoms that repeats every 9.6 Å, and all atoms were relaxed in the fixed cell."], "caution": "The crystal's structure or ground state is in some doubt; see the notes after the results.", "values": {"energy_to_exchange_two_nearby_atoms_eV": 1.42}, "structure": {"cell": {"a": 6.258, "b": 3.804, "c": 7.222}, "sites": [["Ti", "4c", 0.0238, 0.25, 0.1838], ["Rh", "4c", 0.1515, 0.25, 0.5648], ["Si", "4c", 0.269, 0.25, 0.8797]], "relaxed_in": "r²SCAN", "starting_structure": "a calculated one from the Materials Project"}, "ground_state": {"method": "r²SCAN", "program": "dft", "energy_above_hull_meV_per_atom": 0, "magnetic_order": "none"}, "notes_on_the_results": {"notes": ["The cheapest pair is Rh–Ti (2.86 Å), whose exchange takes 1.42 eV.", "The mean distance to the atoms that were nearest to each site goes from 2.39 to 2.50 Å with Ti on Rh's site (4 Si) and from 2.80 to 2.77 Å with Rh on Ti's site (1 Ti, 5 Rh and 5 Si, which end at 2.47 to 2.93 Å).", "A learned potential (PET-OMat) gave DFT its first guesses, and found no other low minimum by pushing the atoms around this pair, leaving aside any in which it goes back. Also relaxed: Rh–Ti (2.85 Å), 0.30 eV higher; Rh–Ti (2.91 Å), 0.53 eV higher; Rh–Ti (2.94 Å), 0.93 eV higher; Rh–Si (2.39 Å), 0.96 eV higher. That comparison is only on the relaxation's coarser k-points. Further pairs were relaxed only with that potential, which puts Rh–Si (2.38 Å), Rh–Si (2.43 Å), Si–Ti (2.68 Å) and Si–Ti (2.70 Å) higher, though it can misrank them.", "The remaining notes are on the crystal's structure and ground state.", "Learned potentials relaxed some other structures of this formula and put them higher, and DFT didn't calculate them, so one may still be lower."]}, "run_times": {"this_property": ["The learned potential PET-OMat, relaxations of a supercell with an antisite pair (48 atoms, 9 defect positions): 27 s on 16 vCPUs (AMD EPYC).", "r²SCAN relaxation in a fixed cell, 6 runs (48 atoms, 3×3×3 k-mesh): from 37 s (5 steps) to 90 s (6 steps) on 16 vCPUs (Intel Xeon), summing to 6.6 min.", "r²SCAN single point, 11 runs (48 atoms): from 1.8 min to 5.3 min (both of those: 3×3×3 k-mesh, spin-polarised) on 16 vCPUs (Intel Xeon), summing to 34 min.", "r²SCAN single point, 2 runs (12 atoms): 10 s (108 k-points) and 46 s (864 k-points) on 4 vCPUs (Intel Xeon 6975P-C).", "Together these used 11 vCPU-hours.", "Its runs, timed or not, include those on the perfect crystal."]}}